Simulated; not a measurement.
{"film": "amorphous In–Ga oxide (In:Ga = 3:1)", "defect": "one added H", "method": "Plane-wave PAW DFT in VASP 6.6.1, with the potentials In_d, Ga_d_GW, Zn, O and H, at 450 eV, in a periodic amorphous cell of about 72 metal atoms, made self-consistent at the one k-point (¼, ¼, ¼). Each run begins with a rough one in PBEsol, which in a charged cell gives a BRMIX warning, as it starts from neutral atoms. Every run is a single point at a structure that r²SCAN relaxed in our DFT code, in a cell that a learned potential had quenched. A defect's structure is a minimum from a search about one site. It needn't be the lowest there, nor its charge the stable one. The cell has one defect for about 100 O, and a uniform background cancels any charge. Its O are matched to the perfect film's by the least movement, which also names any vacant site, and a distance from the defect is from the nearest of that site and its H. r²SCAN and LAK are meta-GGAs, and HSE06 is a screened hybrid. A shift is a core electron's binding energy, as XPS sees it, less its element's mean in the perfect cell. An initial-state shift has no hole, and is that of the depth of r²SCAN's 1s level, for the metals too. A shift with the hole comes from the cost in total energy of taking an electron from one atom's O 1s, In 3d, Ga 2p or Zn 2p shell and out of the cell, while the valence electrons relax, without spin, and the atoms and the other core electrons are held. That cost less the 1s level's depth is set against its mean over eight O, or two atoms of that metal, drawn at random from the perfect cell, and the difference is added to the initial-state shift. A defect's cell is aligned with the perfect one on the levels of the half of the atoms that lie furthest from the defect. The atoms described are any hydroxyl's O, the nearest metal to any H on metal and, where electrons are trapped, the nearby metal or pair of metals whose spheres gain most s electrons in r²SCAN. Beside an H, those must also match the metals that hold the electrons in our DFT code. If that leaves no O or no metal, the most changed one is added, which is that within 4 Å whose 1s level the defect moves most, up or down. In, Ga and Zn count as bonded to O within 2.65, 2.35 and 2.5 Å, and to H within 2.45, 2.2 and 2.25, and H to O within 1.3.", "film's_making": "The film is modelled by 8 cubic, periodic and stoichiometric cells of 180 atoms, with no surface and no hydrogen of their own. A learned potential cooled each from a melt, at 10 K/ps from 1,900 to 700 K, at no pressure. r²SCAN relaxed the cells to zero pressure, though a cube keeps a shear stress of about 1 GPa, and aged them: it put a vacancy (neutral, and +2) or a proton at each O, or a hydride beside each metal atom, relaxed, undid that and relaxed again, and kept any form that was over 0.04 eV lower with no O–O or metal–metal bond. A wider search can still find lower ones. A sputtered or ALD film isn't made so, and its structure may differ.", "known_errors": "An initial-state shift can have the wrong sign beside a defect: in our first 450 or so defects, r²SCAN's hole added 0.4 to 1.0 eV at a hydroxyl, and took 0.3 to 1.0 eV from a metal with trapped electrons, 0.2 ± 0.1 from a hydride's metal and 0.1 ± 0.2 from an O beside a vacancy. Beside a charged defect that was alone, with no free carriers, the shifts would be roughly 0.2 eV higher for each positive charge and lower for each negative one, which can be 100% of them, and that isn't added. The few drawn atoms leave the zero of the shifts with a hole unsure by about 0.04 eV, or 8% of a shift of 0.5 eV. In five defects' cells, a cutoff of 600 eV or four k-points moved r²SCAN's shifts by at most 0.01 eV, or 2% of their mean size. Between gases, such shifts were within about 5% of those of PySCF with all electrons, though each metal had only two or three gases. No larger cell was tried, and no second code has repeated a film.", "lab_check": "Against hydroxyls' measured O 1s shifts in eight crystalline hydroxides and oxyhydroxides, r²SCAN's were 14% (0.16 eV) off on average, mostly too small, which passes our bar of 25%. LAK's and HSE06's were 12% off. In amorphous InGaZnO₄, ZnGa₂O₄ and ZnAl₂O₄, seven separations of O 1s from a metal's line, less the same in that metal's own oxide, were 92% (0.23 eV) off in r²SCAN, which misses that bar, though the sources themselves scatter by 0.1 to 0.3 eV. The shifts of metal–metal bonds in GaSe and InSe had the right sign and were 33% too small, but are too few for a test. No shift at a vacancy or a hydride was checked.", "series": "XPS shifts: added H atoms in amorphous In–Ga oxide (In:Ga = 3:1)", "cell": {"name": "cell 7, site 162", "atoms_with_no_defect": "In54 Ga18 O108", "side_Å": 13.26, "film's_density_g/cm³": 6.51}, "charge": "−1", "hydrogen_is": "a hydroxyl", "atoms_within_4_Å_of_the_defect_or_described_below,_by_their_numbers_in_this_cell,_xyz_in_Å": "H 180: 0.00 0.00 0.00; O 83: 0.18 0.18 0.94; O 112: -2.12 -1.00 -0.33; O 93: -1.36 1.60 -1.12; In 11: -1.47 -1.03 1.65; In 26: 2.38 0.04 0.97; O 162: 2.10 -1.56 -0.43; O 77: 2.18 1.35 -0.84; In 24: 0.45 1.87 -2.01; In 33: -1.63 2.13 0.88; O 130: 0.62 -0.46 -2.83; O 171: -0.65 -2.94 1.05; O 142: 0.19 3.08 1.28; O 168: -2.25 0.85 2.46; In 28: -1.61 -2.90 -1.06; Ga 58: 1.94 -1.77 -2.30; In 25: 1.47 -3.13 0.84; O 147: 1.82 -1.76 2.51; O 179: 0.23 -3.12 -2.23; In 51: 1.98 3.36 0.30; O 106: 3.04 1.99 1.55; In 17: 0.13 4.76 -1.96", "about_this_form": ["A wider search in r²SCAN has since found a lower form at this site and charge.", "In r²SCAN this form's highest filled level lies over the conduction edge or within 0.3 eV of it, so in a larger cell the band may take its electrons.", "Its H is bonded as at charge +1, and metals nearby trap the two further electrons. Except in Ga-rich films with no In, such forms nearly always lie over their site's form at +1 in HSE06, even with the Fermi level at the conduction edge.", "The film doesn't go back once this defect is undone, so its changes include a lasting rearrangement."], "atoms": [{"line": "O 1s of atom 83", "is": "a hydroxyl's O", "neighbours_(and_how_many_O_each_metal_has)": "In at 2.17 Å (6 O), In at 2.20 Å (6 O); H at 0.972 Å", "from_the_defect_Å": 0.97, "in_the_perfect_film": "In at 2.10 Å (6 O), In at 2.13 Å (5 O), In at 2.20 Å (6 O), In at 2.35 Å (6 O)", "moved_from_there_Å": 0.27, "initial-state_shift_in_r²SCAN_eV": 0.71, "of_which_the_change_from_the_perfect_film_eV": 0.64, "shift_with_the_hole_eV": {"r²SCAN": 1.39, "LAK": 1.52, "HSE06": 1.39}}, {"line": "In 3d of atom 17", "is": "a metal with a share of the trapped electrons", "neighbours": "O at 2.15, 2.19, 2.23, 2.25 and 2.51 Å; nearest metal Ga at 2.87 Å", "from_the_defect_Å": 5.15, "in_the_perfect_film": "O at 2.07, 2.16, 2.18, 2.24, 2.27 and 2.38 Å; nearest metal Ga at 2.83 Å", "moved_from_there_Å": 0.28, "s_electrons_gained_in_r²SCAN": 0.13, "initial-state_shift_in_r²SCAN_eV": 0.05, "of_which_the_change_from_the_perfect_film_eV": -0.1, "shift_with_the_hole_eV": {"r²SCAN": -0.62, "LAK": -0.61, "HSE06": -0.7}}, {"line": "In 3d of atom 24", "is": "a metal with a share of the trapped electrons", "neighbours": "O at 2.03, 2.15, 2.21, 2.34 and 2.48 Å; nearest metal In at 2.91 Å", "from_the_defect_Å": 2.78, "in_the_perfect_film": "O at 2.07, 2.13, 2.16, 2.17 and 2.25 Å; nearest metal In at 3.07 Å", "moved_from_there_Å": 1.71, "s_electrons_gained_in_r²SCAN": 0.07, "initial-state_shift_in_r²SCAN_eV": 0.3, "of_which_the_change_from_the_perfect_film_eV": -0.02, "shift_with_the_hole_eV": {"r²SCAN": -0.26, "LAK": -0.28, "HSE06": -0.32}}], "other_atoms_within_4_Å": {"columns": "the atom (and its neighbours), its distance from the defect in Å, its initial-state shift in r²SCAN, and the change in that from the perfect film, in eV", "rows": ["O 112 (In3, was In4) 2.37 -0.72 -0.84", "O 93 (In3, was In4) 2.37 -0.34 -0.43", "In 11 (6 O) 2.44 -0.18 -0.37", "In 26 (6 O) 2.57 0.14 0.15", "O 162 (In3Ga) 2.65 -0.12 -0.09", "O 77 (In3Ga) 2.70 0.20 0.29", "In 33 (5 O, was 6 O) 2.82 -0.13 -0.12", "O 130 (In3Ga) 2.93 -0.17 -0.62", "O 171 (In4) 3.18 0.09 -0.26", "O 142 (In3) 3.34 -0.13 0.20", "O 168 (In3Ga) 3.44 0.40 0.37", "In 28 (5 O) 3.48 0.17 -0.22", "Ga 58 (5 O, was 6 O) 3.49 -0.11 -0.13", "In 25 (6 O) 3.56 -0.26 -0.14", "O 147 (In4) 3.57 0.21 -0.06", "O 179 (In3Ga) 3.84 0.16 -0.26", "In 51 (5 O, was 6 O) 3.92 0.12 0.40", "O 106 (In3) 3.95 0.08 0.44"]}, "initial-state_shifts_in_r²SCAN_of_the_cell's_107_O_other_than_a_hydroxyl's": {"mean_change_from_the_perfect_film_of_the_11_within_4_Å_eV": -0.11, "greatest_eV": {"here": 0.96, "at_the_same_sites_in_the_perfect_film": 0.94}, "number_over_+0.8_eV": {"here": 1, "at_the_same_sites_in_the_perfect_film": 2}}, "rough_addition_to_the_shifts_beside_the_defect_if_it_were_alone,_with_no_background_or_free_carriers,_as_a_point_charge_in_the_film's_calculated_static_permittivity_eV": -0.17, "mean_seconds_for_one_hole_on_16_vCPUs,_with_the_last_two_starting_from_r²SCAN's_orbitals": {"the start in PBEsol": 379, "r²SCAN": 563, "LAK": 852, "HSE06": 2878}, "run_times": ["r²SCAN ground state, with core levels and field gradients, in VASP, 2 runs (180 to 181 atoms): 486 to 654 s each on 16 vCPUs (AMD EPYC, Intel Xeon).", "single points with a core hole in r²SCAN, then LAK, then HSE06, in VASP, 3 runs (181 atoms): 3,478 to 6,382 s each on 16 vCPUs (AMD EPYC, Intel Xeon).", "LAK ground state, with core levels and field gradients, in VASP (181 atoms): 958 s on 16 vCPUs (Intel Xeon).", "HSE06 ground state, with core levels and field gradients, in VASP (181 atoms): 2,770 s on 16 vCPUs (Intel Xeon)."]}